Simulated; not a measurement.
{"formula": "C18H14N2O4Zn", "space_group": "C2/c", "property": "band gap under pressure", "method": {"name": "r²SCAN+rVV10, from cells of slightly less and more volume with the shape and atoms relaxed, at 0 K", "program": "dft", "known_error": "In our tests of r²SCAN on nine mostly stiff crystals without moments, the gap's dE/d ln V was on average 1.0 eV from the measured one and its dE/dP 7 meV per GPa, though a soft crystal's error per GPa can be many times that."}, "notes": ["The remaining notes are on the crystal's structure and ground state.", "The gap in r²SCAN+rVV10 is typically 20 to 30% too narrow, by our tests."], "values": {"gap_slope_with_pressure_meV_per_GPa": null, "gap_slope_with_log_volume_eV": null, "least_direct_gap_slope_with_log_volume_eV": null, "hydrostatic_bulk_modulus_GPa": null}, "structure": {"cell": {"a": 20.093, "b": 6.247, "c": 13.754, "beta": 110.12}, "sites": [["N", "8f", 0.0535, 0.2167, 0.1853], ["H", "8f", 0.0284, 0.0028, 0.8602], ["H", "8f", 0.0401, 0.2735, 0.5812], ["H", "8f", 0.1401, 0.4187, 0.2254], ["H", "8f", 0.1638, 0.1881, 0.5936], ["H", "8f", 0.148, 0.0747, 0.8682], ["H", "8f", 0.2156, 0.1666, 0.1687], ["H", "8f", 0.2409, 0.373, 0.548], ["Zn", "4e", 0, 0.4112, 0.25], ["C", "8f", 0.026, 0.027, 0.1458], ["C", "8f", 0.0646, 0.123, 0.6134], ["C", "8f", 0.1205, 0.263, 0.1933], ["C", "8f", 0.1338, 0.0755, 0.6217], ["C", "8f", 0.1211, 0.4889, 0.9014], ["C", "8f", 0.1622, 0.1215, 0.1624], ["C", "8f", 0.1874, 0.3639, 0.9529], ["C", "8f", 0.1928, 0.1511, 0.9255], ["C", "8f", 0.245, 0.4616, 0.0276], ["O", "8f", 0.0709, 0.3868, 0.8326], ["O", "8f", 0.1174, 0.32, 0.4232]], "relaxed_in": "r²SCAN+rVV10", "starting_structure": "a measured one from the Crystallography Open Database"}, "ground_state": {"method": "r²SCAN+rVV10", "program": "dft", "energy_above_hull_meV_per_atom": 190, "band_gap_eV": 3.48, "magnetic_order": "none"}, "notes_on_the_results": {"notes": ["Under pressure the structure rearranges, with atoms moving by up to 0.23 Å, so the numbers that follow may be far off, and don't count as results. With 2% less and more volume (steps of 0.02 in ln V), and the shape and atoms relaxed, the pressure changes by +0.13 and −0.06 GPa, which is a bulk modulus of 4.9 GPa. Each 1% of volume changes a by 0.11%, b by 0.12% and c by 0.94%, and the angles too. The r²SCAN+rVV10 gap changes by −32 meV when squeezed and by +48 meV when stretched. Those make no single slope. The squeezed side alone gives a dE/d ln V of 1.61 eV and the stretched side 2.39, and neither counts as a result. The least direct gap changes by −36 meV when squeezed and by +37 meV when stretched, so its dE/d ln V is 1.82 eV and its dE/dP is −373.0 meV per GPa.", "The remaining notes are on the crystal's structure and ground state.", "Its volume ends 7% smaller and its cell's c ends 7% shorter than in the measured structure from which it began. The calculation leaves out thermal and zero-point expansion."]}, "run_times": {"this_property": ["r²SCAN+rVV10 relaxation in a fixed cell, 7 runs (78 atoms, 60 k-points): from 19 s (1 step) to 3.4 min (10 steps) on 16 vCPUs, summing to 11 min.", "r²SCAN+rVV10 single point with band energies, 3 runs (78 atoms, 16 k-points, bands at 28 k-points): 17 to 26 s each on 16 vCPUs, summing to 64 s.", "Together these used 3.1 vCPU-hours."]}}